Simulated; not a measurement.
{"formula": "TlAgNpBr6", "space_group": "P-31c", "property": "magnetic ground state among collinear orders", "method": {"name": "r²SCAN+rVV10", "program": "dft", "known_error": "On compounds of Ce, Yb and the actinides in our tests, it told rightly whether a magnet has a net moment or is an antiferromagnet in 29 of 41, and gave moments to 30 of 43 that have no magnetic order."}, "notes": ["The moments are spins alone, and a site's is that within a sphere whose radius is about 0.4 of its atom's shortest bond.", "The values with spin–orbit coupling rest on a further run, with no atom moved and the spins started along c. All the others leave it out. A small change in an actinide's spin doesn't show that the coupling matters little.", "A partly filled 5f shell has several states in r²SCAN, and a calculation can end in one that is up to 0.1 eV per atom above the lowest, with another gap and another ranking of the magnetic orders.", "The moments on neptunium are the spins alone, without the orbital moment, which opposes the spin and is usually as large or larger. The real moments on neptunium, and their order, may be quite different, or they may vanish.", "r²SCAN puts the filled 5f levels of neptunium too high and the empty ones too low, so the real gap may be much wider than r²SCAN's, as it was by 1.5 to 2 eV in our tests of three dioxides."], "caution": "Some of these results are doubtful; see the notes after them.", "structure": {"cell": {"a": 7.185, "c": 14.019}, "sites": [["Tl", "2b", 0, 0, 0], ["Ag", "2c", "1/3", "2/3", 0.25], ["Np", "2d", "2/3", "1/3", 0.25], ["Br", "12i", 0.0088, 0.3692, 0.6333]], "relaxed_in": "r²SCAN+rVV10", "starting_structure": "a calculated one from the Alexandria database"}, "values": {"magnetic_order": "ferromagnetic", "kind_of_order_is_decided_in_this_method": false, "net_moment_μB_per_formula_unit": 3.0, "magnetisation_T": 0.11, "site_moments_μB": {"Np": 2.99}, "with_spin_orbit": {"sizes_of_spin_moments_μB": {"Np": 2.84}, "net_spin_moment_μB_per_formula_unit": 2.88}, "without_it_on_the_same_k_points": {"sizes_of_spin_moments_μB": {"Np": 2.99}, "net_spin_moment_μB_per_formula_unit": 3.0}, "list_of_orders": [{"order": "parallel spins", "energy_meV_per_magnetic_atom": 0}, {"order": "spins opposed in none of the Np–Np pairs at 7.19 Å and half at 8.15 Å", "energy_meV_per_magnetic_atom": 0.1}, {"order": "spins opposed in none of the Np–Np pairs at 7.19 Å and all at 8.15 Å", "energy_meV_per_magnetic_atom": 0.2}, {"order": "spins opposed in 2/3 of the Np–Np pairs at 7.19 Å and 2/3 at 8.15 Å", "energy_meV_per_magnetic_atom": 0.3}]}, "ground_state": {"method": "r²SCAN+rVV10", "program": "dft", "energy_above_hull_meV_per_atom": 31}, "notes_on_the_results": {"notes": ["By their coarse meshes of k-points, the list's energies can be several meV off.", "The magnetic order is undecided, since the lowest states are too close to rank with confidence. One of them has opposed spins and no net moment, and the values are for another. The spins lie 7.2 Å or more apart and hardly couple, so they would be paramagnetic at all but the lowest temperatures.", "This is the lowest state found from seven collinear starts. The list's distances and energies, per Np, are from rougher runs with fewer k-points, on the structure relaxed from parallel spins. The list leaves out further states, from +0.3 up."]}}